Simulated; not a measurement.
{"formula": "Pb3O(OH)2I2", "space_group": "C2/m", "property": "refractive index and optical absorption", "method": {"name": "r²SCAN with spin–orbit coupling, by independent particles, with the shift that would give HSE06's gap without the coupling, and without excitons, local fields or phonons", "program": "dft", "known_error": "In our tests it missed 15 measured gaps of compounds of Tl, Pb or Bi by 0.4 eV on average, mostly too low, and eight refractive indices were 4% too high."}, "notes": ["Each transition is smeared by 0.1 eV, which limits how well an onset is placed.", "In our tests on five halides of Tl or Pb, HSE06's gap with the coupling was 0.4 to 1.0 eV narrower than the measured one.", "The remaining notes are on the crystal's structure and ground state.", "The gap in r²SCAN is typically 20 to 30% too narrow, by our tests.", "With spin–orbit coupling a gap in r²SCAN is usually too narrow, so it needn't be nearer the real one than the gap without."], "structure": {"cell": {"a": 13.623, "b": 6.027, "c": 12.373, "beta": 106.72}, "sites": [["Pb", "4i", 0.0613, 0, 0.889], ["Pb", "4i", 0.2027, 0, 0.351], ["Pb", "4i", 0.3818, 0, 0.8866], ["O", "4g", 0, 0.2485, 0], ["O", "8j", 0.0717, 0.238, 0.2486], ["H", "8j", 0.0362, 0.3018, 0.2984], ["I", "4i", 0.1549, 0, 0.5942], ["I", "4i", 0.2879, 0, 0.1331]], "relaxed_in": "r²SCAN", "starting_structure": "a calculated one from the Open Quantum Materials Database"}, "values": {"refractive_index_at_long_wavelengths": 2.25, "electronic_permittivity": 5.05, "refractive_index_at_589_nm": 2.41, "refractive_index_at_589_nm_by_polarisation": {"at 29° from a": 2.21, "along b": 2.38, "at 12° from c": 2.62}, "birefringence_at_long_wavelengths": 0.291, "birefringence_at_589_nm": 0.408, "abbe_number": 9.3, "onset_of_direct_absorption_at_1_per_μm_eV": 3.12, "onset_above_band_gap_eV": 0.22, "onset_of_direct_absorption_at_10_per_μm_eV": 3.36, "direct_absorption_at_589_nm_per_μm": 0, "efficiency_of_an_ideal_solar_cell_0.5_μm_thick_by_direct_absorption_percent": 3.0}, "ground_state": {"method": "r²SCAN", "program": "dft", "energy_above_hull_meV_per_atom": 15, "magnetic_order": "none"}, "notes_on_the_results": {"notes": ["Every transition is moved up by 0.46 eV, which without the coupling would make the least direct gap 3.42 eV, as in HSE06. The coupling narrows r²SCAN's least direct gap by 0.30 eV, to 2.66 eV, which the shift makes 3.12 eV. It narrows r²SCAN's band gap by 0.27 eV, and the same change turns the 3.17 eV in HSE06 into 2.90 eV.", "Some polarisation reaches 1 per μm at 3.12 eV, and at 3.23 eV all of them do, a spread of 0.11 eV. The first polarisation lies at 15° from c and the last along b, 90° apart.", "Up to 10 eV, the mean ε₂, smoothed, has a peak of 6.4 at 5.2 eV.", "Sunlight (AM1.5G) offers 2.4 mA/cm² above the band gap of 2.90 eV, of which a film 500 nm thick on a mirror, with no reflection at its front, absorbs 1.3 by direct transitions. With only the radiative loss of a perfect absorber with that gap, a film's efficiency would be 3.0%.", "Without the coupling, by the same functional and shift, absorption would reach 1 per μm at 3.46 eV, which is 0.29 eV above its band gap of 3.17 eV; the spread between polarisations would be 0.49 eV; the index at 589 nm would be 2.31; the Abbe number would be 13.2; a film's efficiency would be 1.3%."]}, "run_times": {"this_property": ["r²SCAN single point (20 atoms, 24 k-points): 15 s on 4 vCPUs (AMD EPYC).", "r²SCAN single point (20 atoms, 100 k-points): 14 s on 16 vCPUs (AMD EPYC).", "HSE06 single point with band energies (20 atoms, 24 k-points, bands at 5 k-points): 33 s on 32 vCPUs (AMD EPYC).", "r²SCAN+SOC single point with band energies (20 atoms, 24 k-points, with a search for the band edges over many further k-points): 35 s on 16 vCPUs (AMD EPYC).", "r²SCAN+SOC single point with independent-particle optics (20 atoms, 60 k-points, 480-point k-mesh for the optics, 178 empty bands): 39 min on 32 vCPUs (AMD EPYC).", "r²SCAN single point with independent-particle optics (20 atoms, 60 k-points, 480-point k-mesh for the optics, 89 empty bands): 2.9 min on 16 vCPUs (AMD EPYC).", "r²SCAN single point with independent-particle optics (20 atoms, 48 k-points, 89 empty bands): 24 min on 4 vCPUs (AMD EPYC).", "Together these used 24 vCPU-hours."]}}